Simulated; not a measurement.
{"material": "amorphous Si₅₈Ca₁₆Ti₁₅Al₁₁ oxide", "nominal_atomic_percent": {"Al": 3.95, "Ca": 5.75, "O": 64.09, "Si": 20.83, "Ti": 5.39}, "how_its_cells_were_made": "The learned potential PET-MAD-S 1.6 cooled 6 melts of about 101 atoms (starting temperature 3600 to 4400 K) at 78 to 96 K/ps, with its pressure corrected to DFT's, to 45% of their starting temperature, and then to 300 K in a few ps. VASP, in r²SCAN+rVV10 without spin, then relaxed each glass's atoms and volume at 0 K. Springs kept the hot anions from pairing. So fast a quench leaves more disorder than a real glass has, and the composition may really crystallise or unmix.", "cells": 6, "density": {"method": "The volume that VASP's r²SCAN+rVV10 gave after the learned potential's quench.", "known_error": "It was 4% from the measured density (root mean square) in 45 oxide glasses and dense films.", "g_per_cm3": 2.72}, "thermal_conductivity": {"method": "Calculated by the harmonic theory of Allen and Feldman, in r²SCAN+rVV10 without spin, by our plane-wave PAW DFT code. That relaxed each cell's atoms again at its volume, to 0.003 eV/Å, and found its force constants by perturbation theory, at 500 eV and Γ. They were interpolated to 4×4×4 wavevectors, with the long-ranged forces of the Born charges. A mode's diffusivity sums its couplings to the others by the heat flux, and we gave that sum's delta function a Gaussian's standard deviation of 1.3 to 1.4 meV, which is four spacings of the lower half of the modes. The modes have Bose–Einstein statistics, and the structure is frozen at every temperature. Anharmonicity, the long free paths of sound waves, any electrons' heat and a film's interfaces are left out.", "known_error": "It usually reads low, and it failed its check on films. For about 55 bulk oxide glasses at room temperature, it gave a median 0.8 of the measured value, and 0.65 to 1.1 for eight in ten. About a quarter of those were measured as diffusivities, which we multiplied by our own heat capacities. For 19 oxide and nitride films the median was 0.8 too, but that range was 0.5 to 1.6, and it predicted the changes between one laboratory's films no better than assuming none. In–Zn and In–Ga–Zn oxides read 0.45 to 0.75, and no oxide of Hf or Zr could be checked. Other temperatures are nearly unchecked, and the cold values can be much lower still, as Si₃N₄'s was at 100 K.", "numerical_tests": "In tests on three to fourteen oxide cells each, other k-points, a higher cutoff or HSE06 moved the value at 300 K by under 2%. Twice the atoms moved Al₂O₃'s by 2%, and SiO₂'s by −1 ± 8%. VASP's force constants, with our own sum, agreed within 3% in two cells.", "at_300_k_w_per_m_k": 0.879, "its_standard_error_over_the_cells": 0.02, "by_cell_at_300_k_w_per_m_k": {"1": 0.9, "2": 0.859, "3": 0.829, "4": 0.881, "5": 0.952, "6": 0.852}, "thermal_diffusivity_at_300_k_mm2_per_s": 0.446, "by_temperature_w_per_m_k": {"100 K": 0.445, "150 K": 0.617, "200 K": 0.734, "250 K": 0.817, "300 K": 0.879, "400 K": 0.962, "500 K": 1.01, "600 K": 1.05}}, "minimum_thermal_conductivity": {"method": "Cahill and Pohl's formula, for comparison, with the speeds of sound from Voigt's averages of VASP's r²SCAN+rVV10 elastic constants. For those a learned potential proposed how the ions follow a strain.", "known_error": "For about 75 oxides and nitrides, the value at 300 K was a median 1.0 times the measured one, and 0.7 to 1.6 for eight in ten. Such cells' Young's moduli average about a fifth under the measured ones, so the speeds are probably a tenth low.", "longitudinal_and_transverse_speeds_km_per_s": [5.86, 3.35], "at_300_k_w_per_m_k": 1.1, "at_high_temperature_w_per_m_k": 1.2}, "thermodynamics": {"method": "Our harmonic sums over the same r²SCAN+rVV10 modes of our DFT code, at constant volume.", "known_error": "They weren't checked against measurements. They leave out anharmonicity, expansion, the glass transition and the configurational entropy.", "heat_capacity_j_per_g_k": {"100 K": 0.268, "150 K": 0.419, "200 K": 0.542, "250 K": 0.643, "300 K": 0.725, "400 K": 0.845, "500 K": 0.923, "600 K": 0.975}, "vibrational_entropy_at_300_k_j_per_k_and_mole_of_atoms": 15.5, "zero_point_energy_mev_per_atom": 93.1}, "vibrations": {"method": "Our sums over the same harmonic r²SCAN+rVV10 modes and Allen–Feldman diffusivities of our DFT code, with the cells pooled. A participation ratio is 1 where all atoms share a mode's energy equally.", "known_error": "They weren't checked against measurements. In four cells of various glasses, VASP's wavenumbers agreed within about 5 cm⁻¹ (root mean square). So small a cell describes the lowest band poorly, and overstates a localised mode's participation ratio.", "columns": ["per cent of the modes", "their mean diffusivity in mm²/s", "per cent of the conductivity at 300 K", "their mean participation ratio at Γ", "per cent of the infrared intensity at Γ, by the Born charges of every cell"], "by_wavenumber_per_cm": {"0 to 100": [6.0, 0.833, 17.3, 0.4, 0.4], "100 to 200": [13.7, 0.631, 29.0, 0.43, 1.6], "200 to 300": [14.2, 0.493, 21.8, 0.45, 3.9], "300 to 400": [13.6, 0.367, 13.9, 0.45, 7.3], "400 to 500": [11.5, 0.292, 8.2, 0.42, 11.2], "500 to 600": [7.3, 0.252, 3.8, 0.35, 7.0], "600 to 700": [6.0, 0.202, 2.0, 0.28, 5.8], "700 to 800": [5.9, 0.175, 1.4, 0.22, 7.4], "800 to 900": [4.5, 0.114, 0.5, 0.13, 9.4], "900 to 1000": [6.2, 0.159, 0.8, 0.15, 20.7], "1000 to 1100": [6.8, 0.225, 0.9, 0.18, 17.2], "1100 to 1200": [3.9, 0.232, 0.4, 0.12, 7.3], "1200 to 1300": [0.5, 0.126, 0.0, 0.03, 0.8]}}, "dielectric_response": {"method": "Perturbation theory in r²SCAN+rVV10 by our DFT code, on a shifted 2×2×2 mesh, with the ions' part from the harmonic modes at Γ. One soft mode can dominate that part in a cell, so these are medians over every cell.", "known_error": "These weren't themselves checked against measurements. In 356 oxide cells both constants were a median 2% above those of a method in VASP, whose static constant erred by about 25% against measured oxides. That one was 1.6 to 1.8 times too high for five of nine films with much La or Zr, and only 0.4 to 0.6 of the four highest measured constants, those of Nb₂O₅, SrTa₂O₆, LaLuO₃ and a bismuth borate.", "electronic_dielectric_constant": 2.72, "static_dielectric_constant": 7.2, "mean_born_charges_e": {"Al": 2.78, "Ca": 2.43, "O": -1.79, "Si": 3.29, "Ti": 3.93}}, "run_times": ["r²SCAN+rVV10 relaxation, perturbation theory with a field and Allen–Feldman sums in our DFT code, 6 runs (100 to 103 atoms): 419 to 495 s each on 16 vCPUs (AMD EPYC)."]}